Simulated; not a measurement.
{"property": "adsorption energy", "adsorbate": "AlMe2Cl", "adsorbate_name": "chlorodimethylaluminium", "adsorbate_formula": "C2H6AlCl", "surface": "TiN(111), with a full layer of O in the places of the next N", "series": ["Adsorption of the methylaluminium chlorides on TiN(111), with a full layer of O in the places of the next N, changing the number of Cl", "Adsorption of compounds of Al on TiN(111), with a full layer of O in the places of the next N, changing the ligands", "Adsorption of AlMe2Cl on TiN(111), changing how the surface is ended"], "definition": "The energy of the slab with one adsorbate, less those of the relaxed clean slab and the free adsorbate, so that a negative one means binding. It has no zero-point, thermal or spin–orbit term.", "method": "Plane-wave PAW DFT, with a dipole correction and Gaussian smearing of 0.2 eV, extrapolated to none. r²SCAN+rVV10 relaxed the slabs at a cutoff of 570 eV with a shifted 2×2 mesh, and their energies are single points with a shifted 3×3 mesh. rev-vdW-DF2 and vdW-DF2 each relaxed the lowest structure and its references again, with no search of its own (so a looser form may be lower in it) and with the slab scaled to its own lattice, at 510 eV (570 for vdW-DF2). The free adsorbate is in a box, at Γ with 0.01 eV of smearing, relaxed from a conformer that the learned potential OrbMol chose. The DFT code's cutoffs are the middle of a smooth edge, and its single points have its search for lower electronic states. The slab's runs have no spin.", "slab": "The slab was cut from the bulk crystal, with 7 atomic layers, of which 4 are Ti. The lowest 3 are held at the bulk's places. A held layer of O covers its back. Its cell has 48 Ti, 36 N and 24 O, and one adsorbate on one side, which is 1.08 per nm².", "search": "The learned potential PET-MAD with D3 and another learned potential proposed poses from 240 starts and 48 further moves. DFT took a few steps in 10 trials, and went on to relax 2. The search was for the whole molecule, and didn't look for its reactions, whose products may lie much lower. Starts were put in contact, so a barrier may lie between the gas and a structure here.", "known_errors": "This sort of face wasn't checked against measurements. On others r²SCAN+rVV10 mostly bound small adsorbates too strongly, with mean errors of 23% for atoms, radicals and CO on bare metals, 31% for other molecules there and 41% on bare conducting compounds. Against the RPA on its own structures, on Cu, Ru, Mo and TiN, r²SCAN+rVV10 bound molecules more strongly by 0.42 eV on average (44%, in 38 cases), and atoms and radicals by 0.45 eV (12%, in 17). rev-vdW-DF2 did so by 21% and 13%. In 70 random cases, two searches that were at least as thorough as this one differed by over 0.05 eV in five (by up to 1.2 eV, or about 50%), and in a sixth only one of them found a minimum with the molecule whole. So a lower structure is missed in a few per cent or more. In 25 cases, 1.3 to 2 times the area moved the energy by 0.02 eV on average (1%), and 0.19 at most. On ten metallic faces two more held layers moved CO's and O's energies by 0.06 eV on average (2%), and by 0.13 at most.", "notes": ["The full, ordered layer is an idealised ending.", "The energies count from a single molecule, but its vapour can be largely dimers or larger clusters, from which it would bind less strongly."], "doubts": ["Some of these results are doubtful; see the notes after them."], "adsorption_energy_eV": {"r²SCAN+rVV10": -1.55, "rev-vdW-DF2": null, "vdW-DF2": null}, "why_null": {"rev-vdW-DF2": "It didn't keep this form in that functional. It is split into C2H6Al (bonded to the surface's O) and Cl (bonded to the surface's Ti). Within the adsorbate 1 Al–Cl bond opened. Within the slab 3 Ti–N bonds opened.", "vdW-DF2": "It didn't keep this form in that functional. It is split into C2H6Al (bonded to the surface's O) and Cl (bonded to the surface's Ti). Within the adsorbate 1 Al–Cl bond opened. Within the slab 3 Ti–N bonds opened."}, "the_same_from_half_of_[AlMe2Cl]2_eV": {"r²SCAN+rVV10": -0.83, "rev-vdW-DF2": null, "vdW-DF2": null}, "in_r²SCAN+rVV10": {"geometry": {"about": "A bond here is a distance within 0.4 Å of the sum of two covalent radii, or 0.3 Å with H.", "binding": "Its Cl is bonded to 1 Ti of the surface; its Al is bonded to 1 O of the surface. Within the slab 3 Ti–N bonds opened.", "bonds_to_the_surface": {"adsorbate Cl (which had bonds to 1 Al) to surface Ti (which had 3 N and 3 O among its neighbours)": {"ang": [2.29], "bond_index_ICOBI": [0.74]}, "adsorbate Al (which had bonds to 2 C and 1 Cl) to surface O (which had bonds to 3 Ti)": {"ang": [1.84], "bond_index_ICOBI": [0.56]}}, "height_of_its_lowest_Al_over_the_outermost_O_ang": 1.99, "its_most_changed_bonds_free_and_adsorbed_ang": {"Al–Cl": [[2.112, 2.657]]}, "angles_free_and_adsorbed_deg": {"at its bonded Al": [[116.4, 116.5, 127.1], [94.6, 95.3, 126.6]]}, "largest_move_in_the_slab_but_for_H_ang": {"Ti": 1.61}, "shortest_distance_to_its_periodic_images_ang": 5.56}, "parts_of_the_energy_eV": {"straining_the_slab": 1.96, "straining_the_adsorbate": 1.92, "between_its_periodic_images_without_the_slab": -0.03, "joining_the_two_in_those_shapes": -5.4}, "rVV10's_term_within_the_whole_eV": -0.33, "bader_charges_e": {"net_on_the_adsorbate's_atoms": 0.24, "at_its_closest_bonds_before_and_after": {"adsorbate Cl (which had bonds to 1 Al)": [-0.85, -0.67], "surface Ti (which had 3 N and 3 O among its neighbours)": [2.09, 2.19], "adsorbate Al (which had bonds to 2 C and 1 Cl)": [2.36, 2.4], "surface O (which had bonds to 3 Ti)": [-1.19, -1.49]}}, "dipole_of_the_free_adsorbate_debye": 2.09, "work_function_clean_and_covered_eV": [5.64, 5.05], "d_band_centre_of_the_clean_site_from_the_fermi_level_eV": {"Ti": 0.69}, "other_relaxed_structures": [{"binding": "1 of its C is bonded to 1 Ti of the surface; its Al is bonded to 1 O of the surface. Within the slab 3 Ti–N bonds opened.", "closest_bonds": ["adsorbate C (which had bonds to 1 Al and 3 H) to surface Ti (which had 3 N and 3 O among its neighbours), 2.13 Å", "adsorbate Al (which had bonds to 2 C and 1 Cl) to surface O (which had bonds to 3 Ti), 1.84 Å"], "energy_from_the_same_zero_eV": -1.01}], "structure": {"about": "In Å, from the slab's nearest atom, with z along the outward normal.", "cell_ang": [[10.347, 0.0, 0.0], [-5.174, 8.961, 0.0], [0.0, 0.0, 30.0]], "adsorbate": ["Al 0.00 -0.01 1.84", "C 1.71 0.47 2.61", "H 1.63 0.44 3.70", "H 2.04 1.47 2.33", "H 2.49 -0.23 2.32", "C -1.32 -1.21 2.61", "H -1.26 -1.16 3.70", "H -1.14 -2.25 2.31", "H -2.34 -0.96 2.32", "Cl -1.25 2.20 2.62"], "nearest_atoms_of_the_slab": ["O 0.00 0.00 0.00", "Ti -1.68 2.92 0.50", "O 2.62 1.46 -0.21", "O -2.58 -1.54 -0.21", "O 2.61 -1.52 -0.19", "O 0.01 -3.02 -0.18", "O 0.02 2.96 -0.10", "O -2.57 1.46 -0.10", "Ti 0.91 -1.56 -1.14", "Ti -1.69 -3.02 -1.07", "Ti -1.70 0.00 -1.23", "Ti 0.85 1.48 -1.23", "Ti 3.46 -0.03 -1.06", "O -2.56 -4.52 -0.20", "O -2.56 4.44 0.00", "O 5.19 -0.05 -0.20", "N -0.81 4.49 -2.40", "N -3.49 2.95 -2.40", "N -0.81 1.41 -2.41"]}}, "orbital_levels_from_the_vacuum_eV": {"about": "An empty level within 1.2 eV of the vacuum is left out.", "r²SCAN+rVV10": {"free_adsorbate": {"highest_filled": -6.88}}}, "notes_on_the_results": {"doubts": ["It counts as whole, but has 1 Al–Cl bond stretched by over 18%, and so has gone part of the way to a reaction."]}, "runs_below": "They are those on the slab with its adsorbate, and any that ran out of memory. The references' had like inputs, and are left out with their warnings. The first steps were stopped after six on purpose, which the DFT code can call a failure.", "run_times": ["relaxations with a learned potential, and not DFT (118 atoms): 38 s on one shared H100.", "search for poses with the learned potential PET-MAD-S 1.6.0 and D3 (118 atoms): 716 s on 16 vCPUs (Intel Xeon).", "r²SCAN+rVV10 first steps from several poses in the DFT code, 3 runs (118 atoms): 547 to 1,305 s each on 8 vCPUs (AMD EPYC).", "r²SCAN+rVV10 relaxation, 2 runs (118 atoms): 133 to 311 s each on 8 vCPUs (AMD EPYC).", "run in the DFT code that needed more memory, 3 runs: 62 to 578 s each on 8 vCPUs (AMD EPYC).", "r²SCAN+rVV10 single point (118 atoms): 548 s on 16 vCPUs (AMD EPYC).", "r²SCAN+rVV10 single point (118 atoms): 496 s on 8 vCPUs (AMD EPYC).", "rev-vdW-DF2 relaxation (118 atoms): 570 s on 8 vCPUs (AMD EPYC).", "rev-vdW-DF2 single point (118 atoms): 174 s on 8 vCPUs (AMD EPYC).", "vdW-DF2 relaxation (118 atoms): 763 s on 8 vCPUs (AMD EPYC).", "vdW-DF2 single point (118 atoms): 224 s on 8 vCPUs (AMD EPYC)."]}